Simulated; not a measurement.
{"series": "H₂O splitting across the bonds of amorphous SiO₂ with one OH group to six Si", "what_changes": "the bond", "about": "These values are gathered from the members' own records, and the series may have further members that aren't given here. A pair of members is compared in the methods that have both. The methods disagree on it if two put it in opposite orders, each by more than any stated margin, and it's otherwise too close to tell if one is within that margin. Signs are counted likewise. A percentage is null where the mean size is within the margin. Agreement between methods doesn't show that they're right.", "quantities": [{"quantity": "the lowest top over the free gas, in eV", "methods_and_checks": ["Plane-wave PAW DFT in VASP 6.6.1, at Γ, in periodic amorphous cells with no surface, which a learned potential quenched or annealed and DFT relaxed. The learned potential PET-MAD searched the bonds, and r²SCAN+rVV10 repeated a few. The other methods are single points at its structures. A molecule H–Y splits across a bond M–X, to give M–Y and X–H. It reacts, with no second one to help it, and energies have no zero-point term. A top is a path's highest saddle, and its barrier counts from the lowest minimum found before it, inside the film. A lowest value is among the few bonds that DFT repeated, and a typical one is a mean over about three near the potential's median. Energies over the free gas include the strain of making room in a cell of fixed volume, which a surface would spare, and which can outweigh the bonds' own energies in a dense film or for a large molecule. At a metal, Y usually ends among several cations, of which M is only one and needn't be the nearest, so a film's different bonds can give much the same products. In a silicate X may have no second Si, so that the reaction there cuts no bridge between two Si. These reactions missed our thin check against measurements: the lowest energies of reaction were about 1.1 eV (530%) too low, the measured ones lay between our lowest and typical ones, and one of three orders was wrong. In small molecules all four functionals put such tops about 0.2 eV (15%) under CCSD(T)'s, so their agreement doesn't bound the error. A typical value is also unsure by about 0.2 eV (11 to 27%), from the choice of bonds. In films with a metal, a harder search moved values by up to 0.4 eV (about half their size), and a large molecule's typical ones by far more."], "members": [{"member": "Si–O", "r²SCAN+rVV10": 0.31, "r²SCAN": 0.48, "rev-vdW-DF2": 0.4, "PBE0-D3(BJ)": 0.38}, {"member": "Si–OH", "r²SCAN+rVV10": 0.61, "r²SCAN": 0.81, "rev-vdW-DF2": 0.62, "PBE0-D3(BJ)": 0.75}], "agreement": {"margin": 0.1, "all methods": {"on_each_member's_sign": {"agree": 2, "disagree": 0}, "on_each_pair's_order": {"agree": 1, "disagree": 0}}, "r²SCAN against r²SCAN+rVV10": {"on_each_member's_sign": {"agree": 2, "disagree": 0}, "on_each_pair's_order": {"agree": 1, "disagree": 0}, "mean_difference": 0.185, "mean_absolute_difference_as_percent_of_the_mean_size": 40.2, "mean_absolute_difference_in_changes_between_members_as_percent_of_their_mean_size": 10.0}, "rev-vdW-DF2 against r²SCAN+rVV10": {"on_each_member's_sign": {"agree": 2, "disagree": 0}, "on_each_pair's_order": {"agree": 1, "disagree": 0}, "mean_difference": 0.05, "mean_absolute_difference_as_percent_of_the_mean_size": 10.9, "mean_absolute_difference_in_changes_between_members_as_percent_of_their_mean_size": 26.7}, "PBE0-D3(BJ) against r²SCAN+rVV10": {"on_each_member's_sign": {"agree": 2, "disagree": 0}, "on_each_pair's_order": {"agree": 1, "disagree": 0}, "mean_difference": 0.105, "mean_absolute_difference_as_percent_of_the_mean_size": 22.8, "mean_absolute_difference_in_changes_between_members_as_percent_of_their_mean_size": 23.3}}}, {"quantity": "the barrier at the bond with the lowest top, in eV", "methods_and_checks": ["Plane-wave PAW DFT in VASP 6.6.1, at Γ, in periodic amorphous cells with no surface, which a learned potential quenched or annealed and DFT relaxed. The learned potential PET-MAD searched the bonds, and r²SCAN+rVV10 repeated a few. The other methods are single points at its structures. A molecule H–Y splits across a bond M–X, to give M–Y and X–H. It reacts, with no second one to help it, and energies have no zero-point term. A top is a path's highest saddle, and its barrier counts from the lowest minimum found before it, inside the film. A lowest value is among the few bonds that DFT repeated, and a typical one is a mean over about three near the potential's median. Energies over the free gas include the strain of making room in a cell of fixed volume, which a surface would spare, and which can outweigh the bonds' own energies in a dense film or for a large molecule. At a metal, Y usually ends among several cations, of which M is only one and needn't be the nearest, so a film's different bonds can give much the same products. In a silicate X may have no second Si, so that the reaction there cuts no bridge between two Si. These reactions missed our thin check against measurements: the lowest energies of reaction were about 1.1 eV (530%) too low, the measured ones lay between our lowest and typical ones, and one of three orders was wrong. In small molecules all four functionals put such tops about 0.2 eV (15%) under CCSD(T)'s, so their agreement doesn't bound the error. A typical value is also unsure by about 0.2 eV (11 to 27%), from the choice of bonds. In films with a metal, a harder search moved values by up to 0.4 eV (about half their size), and a large molecule's typical ones by far more."], "members": [{"member": "Si–O", "r²SCAN+rVV10": 1.06, "r²SCAN": 1.05, "rev-vdW-DF2": 1.07, "PBE0-D3(BJ)": 1.06}, {"member": "Si–OH", "r²SCAN+rVV10": 1.45, "r²SCAN": 1.47, "rev-vdW-DF2": 1.45, "PBE0-D3(BJ)": 1.51}], "agreement": {"margin": 0.1, "all methods": {"on_each_member's_sign": {"agree": 2, "disagree": 0}, "on_each_pair's_order": {"agree": 1, "disagree": 0}}, "r²SCAN against r²SCAN+rVV10": {"on_each_member's_sign": {"agree": 2, "disagree": 0}, "on_each_pair's_order": {"agree": 1, "disagree": 0}, "mean_difference": 0.005, "mean_absolute_difference_as_percent_of_the_mean_size": 1.2, "mean_absolute_difference_in_changes_between_members_as_percent_of_their_mean_size": 7.7}, "rev-vdW-DF2 against r²SCAN+rVV10": {"on_each_member's_sign": {"agree": 2, "disagree": 0}, "on_each_pair's_order": {"agree": 1, "disagree": 0}, "mean_difference": 0.005, "mean_absolute_difference_as_percent_of_the_mean_size": 0.4, "mean_absolute_difference_in_changes_between_members_as_percent_of_their_mean_size": 2.6}, "PBE0-D3(BJ) against r²SCAN+rVV10": {"on_each_member's_sign": {"agree": 2, "disagree": 0}, "on_each_pair's_order": {"agree": 1, "disagree": 0}, "mean_difference": 0.03, "mean_absolute_difference_as_percent_of_the_mean_size": 2.4, "mean_absolute_difference_in_changes_between_members_as_percent_of_their_mean_size": 15.4}}}, {"quantity": "the lowest energy of reaction, in eV", "methods_and_checks": ["Plane-wave PAW DFT in VASP 6.6.1, at Γ, in periodic amorphous cells with no surface, which a learned potential quenched or annealed and DFT relaxed. The learned potential PET-MAD searched the bonds, and r²SCAN+rVV10 repeated a few. The other methods are single points at its structures. A molecule H–Y splits across a bond M–X, to give M–Y and X–H. It reacts, with no second one to help it, and energies have no zero-point term. A top is a path's highest saddle, and its barrier counts from the lowest minimum found before it, inside the film. A lowest value is among the few bonds that DFT repeated, and a typical one is a mean over about three near the potential's median. Energies over the free gas include the strain of making room in a cell of fixed volume, which a surface would spare, and which can outweigh the bonds' own energies in a dense film or for a large molecule. At a metal, Y usually ends among several cations, of which M is only one and needn't be the nearest, so a film's different bonds can give much the same products. In a silicate X may have no second Si, so that the reaction there cuts no bridge between two Si. These reactions missed our thin check against measurements: the lowest energies of reaction were about 1.1 eV (530%) too low, the measured ones lay between our lowest and typical ones, and one of three orders was wrong. In small molecules all four functionals put such tops about 0.2 eV (15%) under CCSD(T)'s, so their agreement doesn't bound the error. A typical value is also unsure by about 0.2 eV (11 to 27%), from the choice of bonds. In films with a metal, a harder search moved values by up to 0.4 eV (about half their size), and a large molecule's typical ones by far more."], "members": [{"member": "Si–O", "r²SCAN+rVV10": -0.86, "r²SCAN": -0.69, "rev-vdW-DF2": -0.77, "PBE0-D3(BJ)": -0.82}, {"member": "Si–OH", "note": "This is an exchange, so its energy is only that of the film's ending in another form.", "r²SCAN+rVV10": -0.05, "r²SCAN": -0.06, "rev-vdW-DF2": -0.08, "PBE0-D3(BJ)": -0.07}], "agreement": {"margin": 0.1, "all methods": {"on_each_member's_sign": {"agree": 1, "disagree": 0, "too_close_to_tell": 1}, "on_each_pair's_order": {"agree": 1, "disagree": 0}}, "r²SCAN against r²SCAN+rVV10": {"on_each_member's_sign": {"agree": 1, "disagree": 0, "too_close_to_tell": 1}, "on_each_pair's_order": {"agree": 1, "disagree": 0}, "mean_difference": 0.08, "mean_absolute_difference_as_percent_of_the_mean_size": 19.8, "mean_absolute_difference_in_changes_between_members_as_percent_of_their_mean_size": 22.2}, "rev-vdW-DF2 against r²SCAN+rVV10": {"on_each_member's_sign": {"agree": 1, "disagree": 0, "too_close_to_tell": 1}, "on_each_pair's_order": {"agree": 1, "disagree": 0}, "mean_difference": 0.03, "mean_absolute_difference_as_percent_of_the_mean_size": 13.2, "mean_absolute_difference_in_changes_between_members_as_percent_of_their_mean_size": 14.8}, "PBE0-D3(BJ) against r²SCAN+rVV10": {"on_each_member's_sign": {"agree": 1, "disagree": 0, "too_close_to_tell": 1}, "on_each_pair's_order": {"agree": 1, "disagree": 0}, "mean_difference": 0.01, "mean_absolute_difference_as_percent_of_the_mean_size": 6.6, "mean_absolute_difference_in_changes_between_members_as_percent_of_their_mean_size": 7.4}}}, {"quantity": "a typical top over the free gas, in eV", "methods_and_checks": ["Plane-wave PAW DFT in VASP 6.6.1, at Γ, in periodic amorphous cells with no surface, which a learned potential quenched or annealed and DFT relaxed. The learned potential PET-MAD searched the bonds, and r²SCAN+rVV10 repeated a few. The other methods are single points at its structures. A molecule H–Y splits across a bond M–X, to give M–Y and X–H. It reacts, with no second one to help it, and energies have no zero-point term. A top is a path's highest saddle, and its barrier counts from the lowest minimum found before it, inside the film. A lowest value is among the few bonds that DFT repeated, and a typical one is a mean over about three near the potential's median. Energies over the free gas include the strain of making room in a cell of fixed volume, which a surface would spare, and which can outweigh the bonds' own energies in a dense film or for a large molecule. At a metal, Y usually ends among several cations, of which M is only one and needn't be the nearest, so a film's different bonds can give much the same products. In a silicate X may have no second Si, so that the reaction there cuts no bridge between two Si. These reactions missed our thin check against measurements: the lowest energies of reaction were about 1.1 eV (530%) too low, the measured ones lay between our lowest and typical ones, and one of three orders was wrong. In small molecules all four functionals put such tops about 0.2 eV (15%) under CCSD(T)'s, so their agreement doesn't bound the error. A typical value is also unsure by about 0.2 eV (11 to 27%), from the choice of bonds. In films with a metal, a harder search moved values by up to 0.4 eV (about half their size), and a large molecule's typical ones by far more."], "members": [{"member": "Si–O", "note": "It's over 3 bonds.", "r²SCAN+rVV10": 1.15, "r²SCAN": 1.35, "rev-vdW-DF2": 1.13, "PBE0-D3(BJ)": 1.26}, {"member": "Si–OH", "note": "It's over 3 bonds.", "r²SCAN+rVV10": 0.88, "r²SCAN": 1.08, "rev-vdW-DF2": 0.91, "PBE0-D3(BJ)": 0.98}], "agreement": {"margin": 0.1, "all methods": {"on_each_member's_sign": {"agree": 2, "disagree": 0}, "on_each_pair's_order": {"agree": 1, "disagree": 0}}, "r²SCAN against r²SCAN+rVV10": {"on_each_member's_sign": {"agree": 2, "disagree": 0}, "on_each_pair's_order": {"agree": 1, "disagree": 0}, "mean_difference": 0.2, "mean_absolute_difference_as_percent_of_the_mean_size": 19.7, "mean_absolute_difference_in_changes_between_members_as_percent_of_their_mean_size": 0.0}, "rev-vdW-DF2 against r²SCAN+rVV10": {"on_each_member's_sign": {"agree": 2, "disagree": 0}, "on_each_pair's_order": {"agree": 1, "disagree": 0}, "mean_difference": 0.005, "mean_absolute_difference_as_percent_of_the_mean_size": 2.5, "mean_absolute_difference_in_changes_between_members_as_percent_of_their_mean_size": 18.5}, "PBE0-D3(BJ) against r²SCAN+rVV10": {"on_each_member's_sign": {"agree": 2, "disagree": 0}, "on_each_pair's_order": {"agree": 1, "disagree": 0}, "mean_difference": 0.105, "mean_absolute_difference_as_percent_of_the_mean_size": 10.3, "mean_absolute_difference_in_changes_between_members_as_percent_of_their_mean_size": 3.7}}}, {"quantity": "a typical barrier, in eV", "methods_and_checks": ["Plane-wave PAW DFT in VASP 6.6.1, at Γ, in periodic amorphous cells with no surface, which a learned potential quenched or annealed and DFT relaxed. The learned potential PET-MAD searched the bonds, and r²SCAN+rVV10 repeated a few. The other methods are single points at its structures. A molecule H–Y splits across a bond M–X, to give M–Y and X–H. It reacts, with no second one to help it, and energies have no zero-point term. A top is a path's highest saddle, and its barrier counts from the lowest minimum found before it, inside the film. A lowest value is among the few bonds that DFT repeated, and a typical one is a mean over about three near the potential's median. Energies over the free gas include the strain of making room in a cell of fixed volume, which a surface would spare, and which can outweigh the bonds' own energies in a dense film or for a large molecule. At a metal, Y usually ends among several cations, of which M is only one and needn't be the nearest, so a film's different bonds can give much the same products. In a silicate X may have no second Si, so that the reaction there cuts no bridge between two Si. These reactions missed our thin check against measurements: the lowest energies of reaction were about 1.1 eV (530%) too low, the measured ones lay between our lowest and typical ones, and one of three orders was wrong. In small molecules all four functionals put such tops about 0.2 eV (15%) under CCSD(T)'s, so their agreement doesn't bound the error. A typical value is also unsure by about 0.2 eV (11 to 27%), from the choice of bonds. In films with a metal, a harder search moved values by up to 0.4 eV (about half their size), and a large molecule's typical ones by far more."], "members": [{"member": "Si–O", "note": "It's over 3 bonds.", "r²SCAN+rVV10": 1.64, "r²SCAN": 1.66, "rev-vdW-DF2": 1.55, "PBE0-D3(BJ)": 1.65}, {"member": "Si–OH", "note": "It's over 3 bonds.", "r²SCAN+rVV10": 1.32, "r²SCAN": 1.32, "rev-vdW-DF2": 1.31, "PBE0-D3(BJ)": 1.32}], "agreement": {"margin": 0.1, "all methods": {"on_each_member's_sign": {"agree": 2, "disagree": 0}, "on_each_pair's_order": {"agree": 1, "disagree": 0}}, "r²SCAN against r²SCAN+rVV10": {"on_each_member's_sign": {"agree": 2, "disagree": 0}, "on_each_pair's_order": {"agree": 1, "disagree": 0}, "mean_difference": 0.01, "mean_absolute_difference_as_percent_of_the_mean_size": 0.7, "mean_absolute_difference_in_changes_between_members_as_percent_of_their_mean_size": 6.3}, "rev-vdW-DF2 against r²SCAN+rVV10": {"on_each_member's_sign": {"agree": 2, "disagree": 0}, "on_each_pair's_order": {"agree": 1, "disagree": 0}, "mean_difference": -0.05, "mean_absolute_difference_as_percent_of_the_mean_size": 3.4, "mean_absolute_difference_in_changes_between_members_as_percent_of_their_mean_size": 25.0}, "PBE0-D3(BJ) against r²SCAN+rVV10": {"on_each_member's_sign": {"agree": 2, "disagree": 0}, "on_each_pair's_order": {"agree": 1, "disagree": 0}, "mean_difference": 0.005, "mean_absolute_difference_as_percent_of_the_mean_size": 0.3, "mean_absolute_difference_in_changes_between_members_as_percent_of_their_mean_size": 3.1}}}, {"quantity": "a typical energy of reaction, in eV", "methods_and_checks": ["Plane-wave PAW DFT in VASP 6.6.1, at Γ, in periodic amorphous cells with no surface, which a learned potential quenched or annealed and DFT relaxed. The learned potential PET-MAD searched the bonds, and r²SCAN+rVV10 repeated a few. The other methods are single points at its structures. A molecule H–Y splits across a bond M–X, to give M–Y and X–H. It reacts, with no second one to help it, and energies have no zero-point term. A top is a path's highest saddle, and its barrier counts from the lowest minimum found before it, inside the film. A lowest value is among the few bonds that DFT repeated, and a typical one is a mean over about three near the potential's median. Energies over the free gas include the strain of making room in a cell of fixed volume, which a surface would spare, and which can outweigh the bonds' own energies in a dense film or for a large molecule. At a metal, Y usually ends among several cations, of which M is only one and needn't be the nearest, so a film's different bonds can give much the same products. In a silicate X may have no second Si, so that the reaction there cuts no bridge between two Si. These reactions missed our thin check against measurements: the lowest energies of reaction were about 1.1 eV (530%) too low, the measured ones lay between our lowest and typical ones, and one of three orders was wrong. In small molecules all four functionals put such tops about 0.2 eV (15%) under CCSD(T)'s, so their agreement doesn't bound the error. A typical value is also unsure by about 0.2 eV (11 to 27%), from the choice of bonds. In films with a metal, a harder search moved values by up to 0.4 eV (about half their size), and a large molecule's typical ones by far more."], "members": [{"member": "Si–O", "note": "It's over 3 bonds.", "r²SCAN+rVV10": 0.11, "r²SCAN": 0.31, "rev-vdW-DF2": 0.17, "PBE0-D3(BJ)": 0.2}, {"member": "Si–OH", "note": "It's over 3 bonds. This is an exchange, so its energy is only that of the film's ending in another form.", "r²SCAN+rVV10": 0.0, "r²SCAN": 0.0, "rev-vdW-DF2": 0.0, "PBE0-D3(BJ)": -0.01}], "agreement": {"margin": 0.1, "all methods": {"on_each_member's_sign": {"agree": 1, "disagree": 0, "too_close_to_tell": 1}, "on_each_pair's_order": {"agree": 1, "disagree": 0}}, "r²SCAN against r²SCAN+rVV10": {"on_each_member's_sign": {"agree": 1, "disagree": 0, "too_close_to_tell": 1}, "on_each_pair's_order": {"agree": 1, "disagree": 0}, "mean_difference": 0.1, "mean_absolute_difference_as_percent_of_the_mean_size": null, "mean_absolute_difference_in_changes_between_members_as_percent_of_their_mean_size": 181.8}, "rev-vdW-DF2 against r²SCAN+rVV10": {"on_each_member's_sign": {"agree": 1, "disagree": 0, "too_close_to_tell": 1}, "on_each_pair's_order": {"agree": 1, "disagree": 0}, "mean_difference": 0.03, "mean_absolute_difference_as_percent_of_the_mean_size": null, "mean_absolute_difference_in_changes_between_members_as_percent_of_their_mean_size": 54.5}, "PBE0-D3(BJ) against r²SCAN+rVV10": {"on_each_member's_sign": {"agree": 1, "disagree": 0, "too_close_to_tell": 1}, "on_each_pair's_order": {"agree": 1, "disagree": 0}, "mean_difference": 0.04, "mean_absolute_difference_as_percent_of_the_mean_size": null, "mean_absolute_difference_in_changes_between_members_as_percent_of_their_mean_size": 90.9}}}]}